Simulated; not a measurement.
{"molecule": "Sr(OH)2", "what": "The cross section and rate for the ionisation of dihydroxostrontium by electrons, with its polarisability, in the gas", "formula": "H2O2Sr", "ligands": {"OH": "hydroxo"}, "about": "Each species is calculated as one molecule in vacuum, in its lowest form found. Molecules are chosen to fill series, and some have never been made.", "series": ["The ions of M(OH)2, in the gas", "The ions of SrX2, in the gas"], "method": {"structure": "The lowest form found of the neutral, a singlet, from starts that the learned potential OrbMol-v2 proposed. It was relaxed in ωB97X-D3(BJ), in PySCF.", "cross_section": "The binary-encounter-Bethe (BEB) model of Kim and Rudd (Phys. Rev. A 50, 3954), a formula with no fitted constant, on the binding and kinetic energies of Hartree–Fock orbitals from PySCF 2.15.1. Those are in def2-TZVP. The level with the largest share (99%) of the orbital that ωB97X-D3(BJ)'s ion lacks is moved to ωB97M-V's vertical ionisation energy, as is any that lies above that, and the others keep Hartree–Fock's energies, which are often too deep. The rates depend strongly on those levels, so they're rougher than the peak. It's the total over all the ions that a collision gives, but leaves out excitation followed by autoionisation. Orbitals of like energies are listed together. Atoms beyond Ne have that basis uncontracted, and SBKJC core potentials, after Huo and Kim (Chem. Phys. Lett. 319, 576). Ionisation from those cores is left out.", "on_G₀W₀'s_levels": "The same sum, on ωB97X-D3(BJ)'s orbitals in that basis, with their binding energies from PySCF's G₀W₀ (density-fitted, by analytic continuation), and with no level moved. Each estimates a band of the photoelectron spectrum, without spin–orbit coupling, though beyond about 20 eV a real band often breaks up into satellites. Levels that DFT puts deeper than 40 eV only keep DFT's energies, and are marked so. A level's make-up is Löwdin's, in the free atoms' orbitals.", "dipole_and_polarisability": "ωB97M-V without its VV10 term, in PySCF, with all electrons in x2c-TZVPPall and diffuse functions. The polarisability is the electronic part alone, from the dipole in small static fields."}, "checks_against_measurements": ["On 13 measured peak cross sections of main-group molecules (etchants, CO2 and halides of Si, Ga, Ge and Sn), BEB on Hartree–Fock's levels is off by a mean of 1.54 Å² (20.6%), and it misses the limits that were set beforehand (20% in values, 50% in their differences, and 85% of those with the right sign). Its mean signed error is -9.8%, and its largest is 3.71 Å². Its differences between related molecules are 38% off, and 10 of the 11 that are clearly not zero have the right sign. On those 13, BEB on G₀W₀'s levels is off by 22.7%, and misses the limits too. On 7 more (alcohols, oxides of nitrogen and C2H2), which are too few to judge, the two are off by 12.5% and 20.6%, or 16.1% and 19.5% with a rough value for SiMe4.", "The rates, and the cross sections away from the peak, aren't checked.", "On 240 measured photoelectron bands up to 20 eV, of 50 small closed-shell molecules with no metal (matched in order), G₀W₀ is off by a mean of 0.24 eV (1.6%) and at most 1.0 eV, which passes the limit of 3% that was set beforehand. On 58 measured first bands of closed shells, many with heavy atoms, G₀W₀ is off by a mean of 0.15 eV (1.3%) and at most 0.5 eV, which passes the limit of 3% that was set beforehand. Radicals' aren't checked.", "On 16 measured polarisabilities (of hydrides, halides, three metallocenes and OsO4), ωB97M-V is off by a mean of 0.31 Å³ (3.6%), which passes the limit of 6% that was set beforehand, as do its trends. It had no case like this one, so this counts as unchecked."], "vertical_ionisation_energy_eV": {"ωB97M-V": 9.43, "PBE0-D3(BJ)": 8.81, "r²SCAN-D4": 8.48, "B2GP-PLYP-D3(BJ)": 9.28, "CCSD(T)": 9.56}, "Hartree–Fock_orbitals_[binding_eV,kinetic_eV,electrons]": [[10.6, 55.2, 4, "moved to the ionisation energy"], [10.9, 54.0, 4], [14.8, 53.2, 2], [15.7, 50.2, 2], [32.3, 72.8, 4], [556.4, 794.5, 4]], "BEB_cross_section_Å²": {"10 eV": 0.118, "12 eV": 0.73, "15 eV": 1.81, "20 eV": 3.53, "30 eV": 5.67, "50 eV": 7.4, "70 eV": 7.8, "100 eV": 7.63, "200 eV": 6.16, "500 eV": 3.68, "1000 eV": 2.24}, "its_peak": {"eV": 75, "Å²": 7.81}, "BEB_rate_coefficient_for_Maxwellian_electrons_m³_per_s": {"kT = 2 eV": {"value": 3.4e-16, "with_the_methods'_highest_and_lowest_ionisation_energies": [3.2e-16, 5.4e-16]}, "kT = 3 eV": {"value": 2.4e-15, "with_the_methods'_highest_and_lowest_ionisation_energies": [2.3e-15, 3.3e-15]}, "kT = 5 eV": {"value": 1.3e-14, "with_the_methods'_highest_and_lowest_ionisation_energies": [1.3e-14, 1.7e-14]}, "kT = 10 eV": {"value": 6.1e-14, "with_the_methods'_highest_and_lowest_ionisation_energies": [6e-14, 6.9e-14]}}, "on_G₀W₀'s_levels": {"G₀W₀_levels_[binding_eV,kinetic_eV,electrons,make-up]": [[9.4, 55.9, 4, "98% O 2p"], [9.7, 54.3, 4, "96% O 2p"], [13.7, 55.5, 2, "75% O 2p"], [14.6, 51.7, 2, "75% O 2p"], [27.7, 73.4, 4, "78% O 2s"], [520.0, 793.9, 4, "100% O 1s", "DFT's"]], "BEB_cross_section_Å²": {"10 eV": 0.174, "12 eV": 1.02, "15 eV": 2.27, "20 eV": 4.15, "30 eV": 6.41, "50 eV": 8.24, "70 eV": 8.61, "100 eV": 8.38, "200 eV": 6.72, "500 eV": 3.99, "1000 eV": 2.43}, "its_peak": {"eV": 72, "Å²": 8.62}, "BEB_rate_coefficient_for_Maxwellian_electrons_m³_per_s": {"kT = 2 eV": 4.5e-16, "kT = 3 eV": 3e-15, "kT = 5 eV": 1.6e-14, "kT = 10 eV": 7e-14}, "agreement": "Its first level, at 9.42 eV, is within 1% of ωB97M-V's vertical ionisation energy. Its peak is 10% above that on Hartree–Fock's levels, and its rate at kT = 3 eV is 26% above theirs."}, "in_ωB97M-V": {"dipole_moment_D": 3.09, "mean_polarisability_Å³": 5.93}, "atoms_in_ωB97X-D3(BJ)_Å": "Sr 0.000 0.000 0.000; O -0.100 -0.125 -2.171; H -0.274 -0.234 -3.103; O -1.062 -0.387 1.861; H -1.637 -0.604 2.591", "run_times": ["ωB97X-D3(BJ) relaxations of a neutral species, with its vibrations, and its single points in four functionals and with spin–orbit coupling, and its ions at that structure, its Hartree–Fock orbitals and its dipole in small fields, in PySCF (5 atoms): 126 s on 4 vCPUs (AMD EPYC).", "ωB97X-D3(BJ) single points of a neutral and its cation, with the neutral's Hartree–Fock orbitals and G0W0 levels, in PySCF (5 atoms): 16 s on 4 vCPUs (AMD EPYC)."]}